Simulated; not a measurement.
{"formula": "Ca4GdO(BO3)3", "space_group": "Cm", "property": "the elastic constants, and the bulk, shear and Young's moduli", "method": {"name": "small strains, starting from the crystal as relaxed in rVV10", "program": "VASP 6.6.1", "run_in": "rVV10", "as_run": ["VASP strained the relaxed crystal, in rVV10."], "in_general": "The cell is strained slightly along each independent direction, its atoms are relaxed, and the elastic constants are read from the stresses, in the ground state's own method and magnetic order. The moduli are Hill's means for a dense polycrystal at 0 K. They say how a perfect crystal gives at first, and nothing of when it yields or breaks. Our DFT code, VASP or ABINIT gives the forces and stresses, and our own scripts fit the constants to them. Outside our DFT code they also relax the atoms, and they correct VASP's stress for its cutoff."}, "notes": ["VASP strained the relaxed crystal, in rVV10."], "values": {"bulk_modulus_in_GPa": 104, "shear_modulus_in_GPa": 42, "Young's_modulus_in_GPa": 111}, "structure": {"cell": {"a": 8.12, "b": 16.121, "c": 3.566, "beta": 101.13}, "sites": [["Ca", "4b", 0, 0.1128, 0], ["Ca", "4b", 0.123, 0.3174, 0.3281], ["Gd", "2a", 0.3597, 0, 0.6721], ["B", "2a", 0.7346, 0, 0.3729], ["B", "4b", 0.3092, 0.1948, 0.7543], ["O", "2a", 0.1838, 0, 0.0913], ["O", "2a", 0.5601, 0, 0.2738], ["O", "4b", 0.1516, 0.1723, 0.5565], ["O", "4b", 0.3203, 0.4252, 0.422], ["O", "4b", 0.3277, 0.2693, 0.9503], ["O", "4b", 0.4474, 0.1432, 0.7519]], "relaxed_in": "rVV10", "starting_structure": "a measured one from the Crystallography Open Database"}, "notes_on_the_results": {"notes": ["Elastic constants in GPa (atoms relaxed under strains of about 1%, x along a and y in the plane of a and b): C₁₁ = 167, C₁₂ = 67.5, C₁₃ = 82.8, C₂₂ = 173, C₂₃ = 67.5, C₃₃ = 161, C₄₄ = 27.8, C₅₅ = 43.3, C₆₆ = 50.9, C₁₅ = 2.8, C₂₅ = −0.1, C₃₅ = 4.5, C₄₆ = 4.8.", "A polycrystal, by Hill's mean: bulk modulus 104 GPa, shear modulus 42.0 GPa, Young's modulus 111 GPa, Poisson's ratio 0.32."]}, "run_times": {"this_calculation": ["The learned potential PET-OMat, finite-difference Hessian to precondition DFT's relaxation, 9 runs (18 atoms): 15 to 19 s each on 4 vCPUs (Intel Xeon), summing to 2.6 min.", "VASP, rVV10 relaxation in a fixed cell for the elastic constants, 9 runs (18 atoms, 81 k-points, spin-polarised): from 3.4 min (2 steps) to 20 min (4 steps) on 32 vCPUs, summing to 89 min.", "Together these used 48 vCPU-hours."]}}